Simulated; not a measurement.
{"formula": "Cu2PdSi", "space_group": "Cmcm", "property": "relaxed structure and formation energy", "method": {"name": "r²SCAN", "program": "dft", "known_error": "On alloys and other crystals with few anions or none in our tests, it missed measured formation enthalpies by 0.05 eV per atom and volumes by 1.5% on average. Its competing phases and elements may have used any of our builds. Put on one zero, their energies agreed within 0.13 meV per atom in nine of ten, but about one magnetic run in fifty ended in another state."}, "notes": ["A learned potential took the relaxation's first steps, and DFT finished it. No distortion of lower symmetry was looked for, except any that an order of spins or orbitals brings, so the crystal may be unstable against one.", "The hull is built from a list of measured and predicted phases of these elements, in the same method. Most of those were relaxed by a learned potential and then loosely by DFT, which in a few left the potential's cell as it was.", "In our tests the cohesive energies of 22 transition metals missed by 0.4 eV per atom on average, and a compound carries its elements' errors in proportion.", "The states at the Fermi level are averaged over about 0.1 eV.", "The formation energy is relative to fcc Cu, fcc Pd (ferromagnetic in r²SCAN, unlike the real metal; the moments lower that metal by about 10 meV per Pd atom) and diamond Si.", "Our list of phases has no other structure of this formula, so none was compared."], "values": {"formation_energy_eV_per_atom": -0.232, "energy_above_hull_meV_per_atom": 74, "cohesive_energy_eV_per_atom": 4.37, "band_gap_eV": 0.0, "states_at_fermi_level_per_eV_per_atom": 0.26, "unenhanced_sommerfeld_coefficient_mJ_per_K2_per_mol_of_atoms": 0.6, "density_g_per_cm3": 8.53, "volume_Å3_per_atom": 12.73, "magnetic_order": "none", "dimensions_of_bonding": 3, "is_polar": false, "nearest_neighbours_Å": {"Cu–Si": 2.42, "Pd–Si": 2.46}, "neighbours": {"Cu": "3 Si (1 at 2.42 and 2 at 2.43 Å), 5 Cu (1 at 2.49, 2 at 2.55 and 2 at 2.96 Å) and 4 Pd (2 at 2.75 and 2 at 2.76 Å)", "Pd": "3 Si (2 at 2.46 and 1 at 2.49 Å), 8 Cu (4 at 2.75 and 4 at 2.76 Å) and 2 Pd at 2.96 Å", "Si": "6 Cu (2 at 2.42 and 4 at 2.43 Å) and 3 Pd (2 at 2.46 and 1 at 2.49 Å)"}, "shortest_distances_of_other_pairs_Å": {"Si–Si": 2.96}, "lowest_mixture_of_other_formulas": [{"formula": "Cu4Si", "space_group": "P2_13", "share_of_atoms": 0.625, "formation_energy_eV_per_atom": -0.081, "structure_is_from": "our own calculations"}, {"formula": "Pd2Si", "space_group": "P-62m", "share_of_atoms": 0.375, "formation_energy_eV_per_atom": -0.683, "structure_is_from": "the Materials Project"}], "energy_above_that_mixture_meV_per_atom": 74}, "structure": {"cell": {"a": 2.96, "b": 8.924, "c": 7.711}, "sites": [["Cu", "8f", 0, 0.1369, 0.03], ["Pd", "4c", 0, 0.4606, 0.25], ["Si", "4c", 0, 0.7398, 0.25]], "relaxed_in": "r²SCAN", "before_relaxation": {"source": "a calculated one from the Alexandria database", "space_group": "Cmcm", "cell": {"a": 2.915, "b": 9.112, "c": 7.898}, "sites": [["Cu", "8f", 0, 0.1361, 0.028], ["Pd", "4c", 0, 0.464, 0.25], ["Si", "4c", 0, 0.7419, 0.25]]}}, "notes_on_the_results": {"notes": ["No lower state came from starting with parallel spins.", "Its electrons could fill whole bands, but these overlap the next by at least 1.67 eV."]}, "run_times": {"relaxation_and_ground_state": ["The learned potential PET-MAD, first guess at the structure, which DFT may not use (8 atoms): 13 s on 4 vCPUs (AMD EPYC).", "r²SCAN single point, 5 runs (8 atoms): from 9 s (288 k-points, light settings) to 21 s (864 k-points) on 4 vCPUs (AMD EPYC), summing to 68 s.", "r²SCAN relaxation, 2 runs (8 atoms): 16 s (432 k-points, 11 steps) and 17 s (864 k-points, 7 steps) on 16 vCPUs (AMD EPYC).", "r²SCAN single point with band energies (8 atoms, 450 k-points, bands at 379 k-points): 13 s on 16 vCPUs (AMD EPYC).", "Together these used 18 vCPU-minutes."]}}